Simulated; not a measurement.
{"formula": "CdFe2O4", "space_group": "Fd-3m", "property": "relaxed structure and ground state", "method": {"name": "r²SCAN+U (U = 2.5 eV on Fe)", "program": "dft", "in_general": "The crystal is relaxed with density functional theory in a plane-wave PAW code, using r²SCAN+U, with spin. That is r²SCAN, a meta-GGA functional, with Dudarev's U of 1.4 eV on Ti, 1 eV on V, 1 eV on Cr, 1.7 eV on Mn, 2.5 eV on Fe, 2.3 eV on Co, 2.4 eV on Ni, 2.7 eV on Mo and 3 eV on W. DFT starts from a learned potential's guess (PET-MAD or PET-OMat) where that lies near the starting structure, and from the starting structure too where the guess goes far. A few collinear magnetic orders are tried wherever a moment survives, and the relaxation keeps the starting symmetry unless such an order, or an order of the orbitals, lowers it. All this is at 0 K, for perfectly ordered crystals, without zero-point energy, spin–orbit coupling or long-range dispersion forces. Each U acts on the metal's d orbitals, made orthogonal to its neighbours' orbitals. Shinagawa et al. fitted the values to oxides' enthalpies and cathodes' voltages (2026, arXiv:2611.35542), and we refitted V's and Fe's to measured enthalpies, since theirs act on other orbitals and are too strong on these. With a U the d electrons can settle in several states. So where a magnetic ion's electrons have a choice of orbitals, or a magnet has little or no gap, the DFT code searches for the lowest state within the cell. Where its orbitals have less symmetry than the crystal, the atoms are free to follow. Bonding puts some charge into orbitals that are formally empty, most often under 0.4 of an electron for each orbital and spin, but up to about 0.75 in those that point at the anions around trivalent or tetravalent Mn or Ni. So a d shell's printed occupations add up to more than its ion's count, by about 0.3 for a divalent ion in an oxide, 1 for a trivalent one, 2 for a tetravalent one, and 2 to 4.5 where it is formally empty.", "caveats": ["The reference energies of O₂, F₂, Cl₂ and each metal with a U, and most values of U, were fitted to measured formation enthalpies, which may have included this crystal's.", "Iron's U was chosen here to suit measured enthalpies, one measured voltage and the measured band gap of Fe₂O₃."]}, "structure": {"origin_choice": 2, "cell": {"a": 8.733}, "sites": [["Cd", "8a", 0.125, 0.125, 0.125], ["Fe", "16d", 0.5, 0.5, 0.5], ["O", "32e", 0.2673, 0.2673, 0.2673]], "relaxed_in": "r²SCAN+U (U = 2.5 eV on Fe)", "starting_structure": "a calculated one from the Materials Project", "before_relaxation": {"space_group": "Fd-3m", "origin_choice": 2, "cell": {"a": 8.736}, "sites": [["Cd", "8a", 0.125, 0.125, 0.125], ["Fe", "16d", 0.5, 0.5, 0.5], ["O", "32e", 0.2672, 0.2672, 0.2672]]}}, "values": {"volume_Å3_per_atom": 11.89, "density_g_per_cm3": 5.75, "formation_energy_eV_per_atom": -1.581, "band_gap_eV": 2.4, "least_direct_gap_eV": 2.45, "magnetic_order": "antiferromagnetic", "net_spin_moment_μB_per_formula_unit": 0.0, "largest_atomic_spin_moment_μB": 4.02}, "notes_on_the_results": {"notes": ["Relaxed CdFe₂O₄: space group Fd-3m, 14 atoms in the primitive cell, 11.89 Å³ per atom, 5.75 g/cm³", "Neighbours: Cd has 4 O at 2.15 Å [CdO₄ tetrahedron]. Fe has 6 O at 2.04 Å [FeO₆ octahedron, angles 81 to 99°]. O has 3 Fe at 2.04 Å and 1 Cd at 2.15 Å. The shortest Fe–Fe distance is 3.09 Å, Cd–Fe 3.62 Å and Cd–Cd 3.78 Å.", "Formation energy: −1.581 eV per atom, from hcp Cd (space group P6_3/mmc), Fe's fitted energy and O₂'s fitted energy.", "Magnetism: antiferromagnetic, with no net moment. Spins are opposed in 2/3 of the Fe–Fe pairs at 3.09 Å. The spins form (210) layers 1.0 Å apart, two up and two down. The moments within atomic spheres, whose radii are about 0.4 of each atom's shortest bond and so grow with it, are Fe ±4.02, O ±0.09 μB.", "This is the lowest state found from six collinear starts. On the structure relaxed from parallel spins, rougher runs with fewer k-points give the states these energies in meV per Fe, by the share of Fe–Fe pairs that are opposed: this order (2/3 at 3.09 Å and 1/3 at 5.35 Å), −17.0; 1/3 at 3.09 Å and 2/3 at 5.35 Å, −13.3; 2/3 at 3.09 Å and 2/3 at 5.35 Å, −9.1; half at 3.09 Å and half at 5.35 Å, −6.9; parallel, 0. With each relaxed and with the full k-points, this state lies 18.9 meV per Fe below parallel spins. The list leaves out the state without moments, which lies at +2670.", "This order strains the crystal by up to 0.5%, which is averaged out in the structure above.", "Occupations of the d shells' natural orbitals, out of 1 for each spin, with U = 2.5 eV on Fe: Fe, majority 1.00 × 3, 0.99 × 2 and minority 0.27 × 2, 0.08 × 2, 0.07.", "Band gap (r²SCAN+U): 2.40 eV, indirect. The least direct gap is 2.45 eV. That is in the zone of the magnetic cell, which is twice as large as the crystal's primitive cell and folds its bands."]}, "run_times": {"this_calculation": ["r²SCAN+U single point, 9 runs: from 6 s (14 atoms, 4×4×4 k-mesh, spin-polarised, light settings) to 14 s (28 atoms, 32 k-points, spin-polarised, light settings) on 4 vCPUs, summing to 89 s.", "r²SCAN+U single point (28 atoms, 108 k-points, spin-polarised): 18 s on 16 vCPUs (Intel Xeon).", "r²SCAN+U relaxation (14 atoms, 4×4×4 k-mesh, spin-polarised, 4 steps): 16 s on 4 vCPUs (AMD EPYC).", "r²SCAN+U relaxation (28 atoms, 36 k-points, spin-polarised, 5 steps): 44 s on 16 vCPUs (Intel Xeon).", "r²SCAN+U single point with band energies, 2 runs (28 atoms, 108 k-points, spin-polarised): 41 s (bands at 43 k-points) and 53 s (bands at 31 k-points) on 16 vCPUs.", "Together these used 49 vCPU-minutes."]}}